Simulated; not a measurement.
{"material": "amorphous SiO₂/largely crystalline HfO₂ with an oxide layer of Ho, at 10.9×10¹⁴ cations/cm²", "family": "thinner and thicker dipole layers between amorphous silica and largely crystalline hafnia", "design": {"dopant": "Ho", "codopant": null, "share": 50, "cations": 12}, "added_cations_1e14_per_cm2": {"Ho": 10.88}, "method": "Learned potentials made this structure. NEP89 quenched the two films, and PET-MAD relaxed them, and then, with every mass set to 25 u, melted the middle of the stack at 5000 K, held it at 3200 K for 4.5 ps, cooled it to 1400 K in 9 ps and then to 100 K, and relaxed it. r²SCAN in our DFT code at 500 eV (PAW, Γ point, dipole correction) then relaxed it for up to 12 steps, towards 0.12 eV/Å. Atoms tagged 0 stayed where the potentials put them, and those tagged 2 moved as one body. The undoped stacks' and crystalline oxides' values were calculated beforehand in our DFT code, with the same PAW files. A threshold shift is the vacuum step of a blank, which is the same stack with a layer of HfO₂, less this stack's. The learned potential is poor for open 4f shells, so it melted Y in place of Ho, and only the DFT relaxation tells the two apart. There Ho is trivalent, with its 4f electrons held in the core, so their levels are left out of the gap. The blank's layer has as many cations as this one. What HSE06 adds to the blank is taken from a blank with eight. No cell was tested for whether bonds still join the silica to the hafnia.", "check_against_measurements": "At this dose the method failed its check. With La, Al and Y, mean shifts from the blank were 0.37 V off, where predicting no shift gives 0.29, though the three came out in the measured order. From the stack with no layer, which wasn't the check's zero, they were 0.20 V off. The measured values were interpolated or scaled from other doses, and the other elements and quantities are unchecked at this one. No measured shift was compared for Ho.", "limits": "There is no silicon channel, gate metal or fixed charge, and the layer was put at the interface by hand. The potentials have no explicit long-range electrostatics. PET-MAD's energies favour large dipoles more than r²SCAN's do, so it probably exaggerates differences between layers. The slab's free faces can set its gap. The melt's height is fixed by an assumed volume for each oxide, which the added thickness mostly repeats.", "note": "This is one small glass. Its step scatters from glass to glass by 0.6 to 1.2 V, depending on the layer, so only the mean of many is a prediction. A state's shares are as our DFT code divides it among the atoms, and another division would give other shares.", "caution": "Some of these results are doubtful; see the notes after them.", "zero_of_the_shifts": "The blank only adds HfO₂ to HfO₂, which should shift nothing, yet its vacuum step lies 0.41 ± 0.05 V from that of the stack with no layer, for an unknown cause. So the zero of these shifts is unsure by about that much, and those from the blank were mostly more negative than the measured ones.", "threshold_shift_of_all_cells_V": {"mean": -0.715, "standard_error": 0.075, "cells": 128, "mean_from_the_stack_with_no_layer": -0.305}, "r2SCAN": {"vacuum_step_hafnia_less_silica_eV": -0.742, "slab_gap_eV": 4.183, "highest_filled_state_shares": {"O": 0.95, "Si": 0.01, "Hf": 0.01, "Ho": 0.03}, "lowest_empty_state_shares": {"O": 0.39, "Si": 0.0, "Hf": 0.61, "Ho": 0.0}, "threshold_shift_V": -1.063, "largest_force_left_eV_per_angstrom": 0.092, "dopants": {"Ho": {"effective_coordination_number": 5.38, "oxygen_bond_angstrom": 2.265, "share_of_its_oxygens_on_Si": 0.59, "share_of_its_oxygens_on_Hf": 0.34}}, "Si_O_Si_bridges": 38, "oxygens_on_one_Si": 20, "O_O_bonds": 0}, "structure_from_the_learned_potentials": {"cell_angstrom": [10.5, 10.5, 30.0], "elements": "O O Si O O O O Si O O O Si O O O Si O Si Si O O O O O O O Si O Si Si O O O Si O O Si O Si O Si O O O O Si O O Si O Si O O O O Si O O Si O O Si Si O O Si Si O Si Si O O O O Hf O O O O O O O O O Hf Hf O Hf Hf O O Hf O Hf O O O Hf O Hf Hf O O O O O O Hf Hf O O O Hf Hf O O Hf O Hf O O Hf O O O Hf O O O O Hf Hf O Hf O O O Hf O O O O Hf Hf Ho Ho O Ho O Ho Ho O Ho Ho Ho O O O O O Ho O O O O Ho O O O O O Ho Ho O", "tags": "100010011000011001001011001001101010111110011001111100111000010011110011221211122212221211122112112121212221221112121211222212211112221121112121111111111111111111111111111111", "positions_angstrom": [[6.51, 9.063, 9.702], [10.329, 9.98, 5.246], [3.38, 1.358, 5.949], [6.757, 5.049, 8.143], [4.0, 9.114, 10.277], [6.169, 8.656, 5.446], [4.841, 9.188, 7.628], [4.684, 8.588, 14.628], [6.551, 4.295, 13.898], [3.032, 5.545, 5.021], [8.821, 7.913, 5.322], [7.364, 7.682, 5.989], [7.902, 3.769, 6.174], [8.895, 7.706, 9.762], [3.226, 2.264, 10.369], [0.332, 0.782, 6.064], [10.494, 8.426, 7.354], [4.162, 2.091, 9.008], [10.331, 9.633, 8.443], [9.469, 2.91, 8.17], [9.155, 4.657, 10.115], [4.723, 3.605, 8.77], [4.634, 5.992, 9.617], [5.144, 0.808, 9.32], [10.488, 4.592, 6.466], [1.016, 7.548, 5.055], [10.133, 3.5, 9.549], [3.54, 8.05, 5.683], [9.413, 3.357, 6.609], [8.06, 4.881, 14.002], [2.664, 4.548, 11.81], [0.295, 0.471, 7.668], [0.02, 2.34, 10.571], [10.304, 8.426, 5.724], [4.723, 8.961, 12.969], [1.853, 0.997, 5.629], [3.495, 8.875, 11.848], [8.302, 6.44, 14.331], [5.168, 3.51, 14.072], [8.702, 4.317, 12.582], [3.052, 2.948, 11.873], [9.912, 2.078, 5.742], [6.963, 6.157, 5.686], [6.603, 4.342, 10.622], [0.955, 4.533, 8.978], [3.625, 4.202, 5.787], [1.872, 6.428, 7.186], [3.109, 7.294, 11.959], [7.853, 8.61, 8.928], [5.126, 2.368, 15.221], [5.673, 4.816, 9.348], [2.267, 9.836, 12.165], [3.558, 1.579, 7.556], [3.666, 2.724, 5.097], [8.219, 9.389, 14.785], [5.079, 9.676, 9.196], [3.579, 7.446, 15.132], [4.324, 0.111, 5.482], [2.386, 6.914, 5.703], [5.187, 4.408, 6.154], [7.48, 7.823, 7.589], [10.132, 8.089, 10.77], [4.714, 9.126, 6.027], [2.556, 3.998, 7.01], [9.568, 8.947, 12.023], [8.001, 4.993, 11.196], [9.084, 0.227, 15.161], [8.004, 1.322, 15.846], [6.7, 4.818, 6.532], [1.29, 4.928, 7.422], [0.643, 6.897, 10.91], [8.727, 9.938, 8.61], [6.37, 5.79, 24.915], [1.12, 8.544, 23.154], [2.816, 3.584, 19.115], [1.111, 5.816, 22.963], [9.872, 7.23, 17.294], [4.198, 2.398, 20.151], [6.432, 9.842, 21.227], [4.624, 8.546, 23.142], [4.622, 0.571, 22.958], [6.37, 0.54, 24.91], [10.049, 3.573, 17.652], [2.867, 5.791, 24.909], [9.872, 9.664, 23.452], [8.118, 1.827, 24.547], [2.851, 4.738, 21.191], [8.118, 7.076, 24.544], [0.928, 0.64, 20.908], [1.095, 9.955, 19.167], [2.846, 10.165, 21.23], [4.62, 1.828, 24.541], [4.618, 3.294, 23.152], [4.812, 0.649, 20.879], [6.265, 4.676, 21.309], [9.869, 8.228, 24.979], [4.137, 4.653, 14.685], [8.31, 0.621, 20.73], [6.367, 8.231, 24.966], [4.564, 6.07, 20.804], [4.619, 7.081, 24.536], [7.923, 7.139, 19.018], [6.367, 2.981, 24.976], [6.229, 2.371, 17.935], [1.115, 3.292, 23.151], [9.867, 5.787, 24.915], [8.126, 8.541, 23.154], [9.857, 8.258, 19.027], [9.865, 4.41, 23.444], [9.866, 2.979, 24.972], [2.91, 7.36, 21.148], [1.029, 4.78, 19.302], [8.018, 5.95, 20.725], [2.866, 4.412, 23.444], [9.924, 9.851, 21.317], [2.873, 8.23, 24.966], [2.873, 8.699, 19.641], [9.873, 0.538, 24.923], [9.92, 3.333, 19.784], [9.825, 7.119, 20.694], [2.867, 2.98, 24.971], [2.872, 9.663, 23.441], [8.125, 0.565, 22.966], [4.621, 5.816, 22.959], [1.266, 2.277, 19.77], [1.118, 1.827, 24.543], [2.874, 0.539, 24.908], [6.678, 5.483, 16.821], [1.362, 7.402, 19.136], [6.596, 1.795, 20.832], [6.079, 3.33, 19.668], [6.37, 4.412, 23.446], [8.116, 3.287, 23.152], [1.116, 7.078, 24.543], [9.036, 1.623, 19.019], [9.817, 1.929, 21.34], [8.117, 5.815, 22.963], [1.156, 6.101, 20.832], [9.842, 4.721, 21.316], [4.611, 9.925, 19.308], [1.115, 0.569, 22.963], [7.987, 4.271, 19.415], [6.376, 9.663, 23.441], [6.436, 8.61, 19.392], [6.015, 0.547, 16.512], [7.764, 7.457, 16.346], [6.462, 8.927, 17.407], [7.92, 3.426, 16.975], [4.488, 2.924, 12.698], [0.083, 3.082, 13.961], [2.944, 3.005, 15.82], [10.112, 10.314, 16.352], [2.707, 5.977, 13.706], [0.539, 1.306, 17.54], [2.557, 6.05, 10.246], [2.822, 4.769, 17.296], [1.853, 2.244, 12.725], [2.776, 2.125, 17.742], [6.086, 7.775, 14.778], [8.271, 9.61, 19.337], [0.635, 5.398, 17.019], [1.009, 2.207, 15.634], [4.411, 7.38, 18.981], [7.649, 6.471, 11.677], [8.902, 4.062, 15.115], [4.648, 6.082, 16.98], [4.659, 4.769, 19.161], [6.291, 7.151, 20.916], [9.788, 0.927, 13.802], [1.242, 4.896, 14.886], [4.557, 9.961, 15.426], [7.589, 8.11, 13.042], [0.499, 0.459, 11.876], [0.466, 9.358, 9.9]]}, "structure_after_r2SCAN": {"cell_angstrom": [10.5, 10.5, 30.0], "elements": "O O Si O O O O Si O O O Si O O O Si O Si Si O O O O O O O Si O Si Si O O O Si O O Si O Si O Si O O O O Si O O Si O Si O O O O Si O O Si O O Si Si O O Si Si O Si Si O O O O Hf O O O O O O O O O Hf Hf O Hf Hf O O Hf O Hf O O O Hf O Hf Hf O O O O O O Hf Hf O O O Hf Hf O O Hf O Hf O O Hf O O O Hf O O O O Hf Hf O Hf O O O Hf O O O O Hf Hf Ho Ho O Ho O Ho Ho O Ho Ho Ho O O O O O Ho O O O O Ho O O O O O Ho Ho O", "tags": "100010011000011001001011001001101010111110011001111100111000010011110011221211122212221211122112112121212221221112121211222212211112221121112121111111111111111111111111111111", "positions_angstrom": [[6.532, 9.079, 9.706], [10.329, 9.98, 5.246], [3.38, 1.358, 5.949], [6.757, 5.049, 8.143], [3.959, 9.349, 10.13], [6.169, 8.656, 5.446], [4.841, 9.188, 7.628], [4.458, 8.685, 14.393], [6.573, 4.317, 13.75], [3.032, 5.545, 5.021], [8.821, 7.913, 5.322], [7.364, 7.682, 5.989], [7.902, 3.769, 6.174], [9.004, 7.704, 9.662], [3.151, 2.185, 10.22], [0.332, 0.782, 6.064], [10.494, 8.426, 7.354], [4.2, 2.089, 8.961], [10.331, 9.633, 8.443], [9.469, 2.91, 8.17], [9.03, 4.825, 9.904], [4.723, 3.605, 8.77], [4.558, 6.062, 9.393], [5.298, 0.892, 9.219], [10.488, 4.592, 6.466], [1.016, 7.548, 5.055], [10.048, 3.632, 9.532], [3.54, 8.05, 5.683], [9.413, 3.357, 6.609], [7.981, 5.13, 13.783], [2.617, 4.629, 11.431], [0.295, 0.471, 7.668], [-0.093, 2.608, 10.713], [10.304, 8.426, 5.724], [4.745, 9.045, 12.733], [1.853, 0.997, 5.629], [3.483, 8.988, 11.655], [8.07, 6.712, 13.984], [5.105, 3.663, 13.728], [8.618, 4.592, 12.354], [3.036, 3.051, 11.625], [9.912, 2.078, 5.742], [6.963, 6.157, 5.686], [6.496, 4.437, 10.578], [0.911, 4.595, 8.967], [3.625, 4.202, 5.787], [1.872, 6.428, 7.186], [3.177, 7.398, 11.612], [7.879, 8.6, 8.926], [4.886, 2.475, 14.788], [5.604, 4.87, 9.281], [2.235, 9.862, 12.11], [3.558, 1.579, 7.556], [3.666, 2.724, 5.097], [7.766, 9.747, 14.3], [5.15, 9.765, 9.134], [3.267, 7.586, 14.717], [4.324, 0.111, 5.482], [2.386, 6.914, 5.703], [5.187, 4.408, 6.154], [7.48, 7.823, 7.589], [10.128, 8.102, 10.79], [4.714, 9.126, 6.027], [2.556, 3.998, 7.01], [9.468, 9.022, 11.93], [7.881, 5.201, 10.986], [8.834, 0.428, 14.684], [7.874, 1.634, 15.312], [6.7, 4.818, 6.532], [1.29, 4.928, 7.422], [0.64, 6.918, 11.052], [8.73, 9.949, 8.613], [6.225, 6.042, 24.269], [0.975, 8.796, 22.508], [2.631, 3.77, 18.44], [0.966, 6.068, 22.317], [9.739, 7.322, 16.707], [4.029, 2.615, 19.504], [6.278, 10.081, 20.605], [4.478, 8.798, 22.497], [4.477, 0.822, 22.312], [6.225, 0.792, 24.264], [9.953, 3.649, 17.125], [2.722, 6.043, 24.263], [9.727, 9.916, 22.806], [7.973, 2.079, 23.901], [2.703, 4.975, 20.545], [7.974, 7.328, 23.899], [0.789, 0.829, 20.273], [0.91, 10.151, 18.518], [2.7, 10.378, 20.577], [4.475, 2.08, 23.895], [4.473, 3.546, 22.506], [4.653, 0.884, 20.239], [6.1, 4.901, 20.655], [9.724, 8.48, 24.333], [4.066, 4.849, 14.23], [8.15, 0.837, 20.106], [6.222, 8.483, 24.32], [4.417, 6.283, 20.145], [4.474, 7.332, 23.89], [7.715, 7.321, 18.355], [6.222, 3.233, 24.33], [6.096, 2.492, 17.382], [0.97, 3.543, 22.506], [9.722, 6.038, 24.269], [7.98, 8.792, 22.508], [9.79, 8.492, 18.35], [9.72, 4.662, 22.799], [9.721, 3.231, 24.326], [2.791, 7.597, 20.504], [0.867, 4.994, 18.664], [7.873, 6.167, 20.065], [2.721, 4.664, 22.799], [9.788, 10.08, 20.705], [2.728, 8.482, 24.32], [2.763, 8.896, 18.98], [9.728, 0.79, 24.278], [9.79, 3.529, 19.22], [9.669, 7.341, 19.996], [2.722, 3.232, 24.326], [2.728, 9.915, 22.795], [7.98, 0.817, 22.321], [4.476, 6.068, 22.313], [1.123, 2.469, 19.164], [0.973, 2.079, 23.898], [2.729, 0.791, 24.262], [6.556, 5.534, 16.348], [1.243, 7.623, 18.514], [6.428, 2.02, 20.22], [5.901, 3.538, 19.047], [6.224, 4.664, 22.8], [7.971, 3.539, 22.506], [0.971, 7.33, 23.897], [8.839, 1.829, 18.412], [9.674, 2.136, 20.726], [7.972, 6.067, 22.317], [1.011, 6.327, 20.176], [9.708, 4.972, 20.688], [4.489, 10.142, 18.684], [0.97, 0.821, 22.317], [7.857, 4.455, 18.807], [6.231, 9.915, 22.795], [6.298, 8.849, 18.821], [5.9, 0.717, 15.967], [7.558, 7.526, 16.044], [6.409, 9.222, 16.878], [7.826, 3.54, 16.519], [4.539, 3.119, 12.289], [-0.109, 3.259, 13.356], [2.664, 3.106, 15.151], [9.825, 10.412, 15.86], [2.544, 6.115, 13.278], [0.332, 1.47, 16.969], [2.507, 6.194, 9.982], [2.597, 4.898, 16.628], [1.931, 2.375, 12.609], [2.548, 2.292, 17.095], [5.773, 7.759, 14.642], [8.17, 9.774, 18.796], [0.378, 5.439, 16.332], [0.706, 2.345, 15.079], [4.288, 7.572, 18.337], [7.448, 6.684, 11.355], [8.994, 4.454, 14.842], [4.493, 6.132, 16.366], [4.476, 4.966, 18.484], [6.148, 7.367, 20.308], [9.612, 1.055, 13.339], [1.122, 4.911, 14.262], [4.288, 10.071, 15.133], [7.232, 8.31, 12.756], [0.481, 0.478, 11.758], [0.501, 9.354, 9.886]]}, "notes_on_the_results": {"known_limit": "Where our DFT code holds a lanthanide's 4f shell in the core, it uses pslibrary's PAW files with an added f projector. That projector was set by agreement with VASP, so a repeat in VASP isn't wholly independent. "}, "run_times": ["melt and quench of 2 cells with the learned potential PET-MAD, 64 runs (174 atoms): 2,765 to 5,926 s each on 4 vCPUs (AMD EPYC, Intel Xeon).", "r²SCAN relaxation in our DFT code, 128 runs (174 atoms): 174 to 1,104 s each on 16 vCPUs (AMD EPYC, Intel Xeon).", "HSE06 single point in our DFT code, 4 runs (174 atoms): 585 to 1,023 s each on 16 vCPUs (AMD EPYC, Intel Xeon)."]}